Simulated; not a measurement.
{"formula": "Nb2VRu5B2", "space_group": "P4/mbm", "property": "orbital make-up of the electronic states", "method": {"name": "r²SCAN, with Löwdin's projections of the states", "program": "our DFT code", "known_error": "In our tests on 61 crystals, our DFT code and VASP agreed within 0.05 eV on a centre and 1 point on a share nine times in ten, but another choice of orbitals often changes a share by 10 to 60% of itself, and typically moves a centre by 0.1 eV, or by 0.3 for an early metal's d and 0.7 for a metal's p."}, "notes": ["Our DFT code projects the states on free atoms' orbitals, made orthogonal by Löwdin's method, and our own script averages over energy, so counts and shares are approximate.", "A shell's centre is the mean energy of the middle 80% of its filled states, over all its element's atoms, and its marks are the means around their 10% and 90% points. Its count includes its share of the bonds, so a formally empty shell has one too.", "Energies are from the Fermi level, and states are counted down to −12 eV, or −17 for Nb 4d, V 3d and B 2p. A shell may have gaps between its marks, so its centre is a mean and needn't be a level. Weight in a distant band can pull a mark far out, and the centre too.", "Densities of states are of both spins, and are converged to about 5%, except beside narrow peaks and in dips. Those at the Fermi level are averaged over about 0.1 eV, so beside a steep edge they take in its tail.", "The rest of the states lies in shells that aren't named, such as most elements' outer s, or in no orbital, as between the atoms. Most metals' empty p shells aren't projected on, so their neighbours' counts and shares take in part of that weight."], "structure": {"cell": {"a": 9.284, "c": 2.953}, "sites": [["Nb", "4g", 0.1767, 0.6767, 0], ["V", "2a", 0, 0, 0], ["Ru", "2c", 0, 0.5, 0.5], ["Ru", "8j", 0.0698, 0.2133, 0.5], ["B", "4g", 0.3766, 0.8766, 0]], "relaxed_in": "r²SCAN", "starting_structure": "a calculated one from the Alexandria database"}, "values": {"filled_shells": {"Nb 4d": {"electrons_per_atom": 4.0, "centre_eV": -3.06, "lower_mark_eV": -5.7, "upper_mark_eV": -0.8}, "V 3d": {"electrons_per_atom": 3.7, "centre_eV": -2.89, "lower_mark_eV": -4.8, "upper_mark_eV": -1.2}, "Ru 4d": {"electrons_per_atom": 7.2, "centre_eV": -3.39, "lower_mark_eV": -5.9, "upper_mark_eV": -1.3}, "B 2p": {"electrons_per_atom": 2.5, "centre_eV": -4.79, "lower_mark_eV": -6.7, "upper_mark_eV": -1.7}}, "states_at_the_fermi_level_per_eV_per_atom": 0.23, "mean_states_per_eV_per_atom_in_ranges_from_the_fermi_level": {"−1.5 to 0 eV": 0.55, "−0.3 to 0 eV": 0.24, "0 to 0.3 eV": 0.28, "0 to 1.5 eV": 0.95}, "shares_at_the_fermi_level_percent": {"Ru 4d": 37, "Nb 4d": 37, "V 3d": 17, "B 2p": 3, "the rest": 6}, "states_at_the_fermi_level_per_eV_per_atom_of_its_element": {"Nb 4d": 0.42, "V 3d": 0.37, "Ru 4d": 0.17, "B 2p": 0.03}}, "ground_state": {"method": "r²SCAN", "program": "our DFT code", "energy_above_hull_meV_per_atom": 0, "magnetic_order": "none"}, "notes_on_the_results": {"notes": ["Within 1.5 eV of the Fermi level the density of states, per eV and atom and averaged over about 0.1 eV, is highest (1.52) at +1.15 eV. Within 1.5 eV of the Fermi level it is lowest (0.22) at −0.05 eV."]}, "run_times": {"this_property": ["Our DFT code, r²SCAN single point with density of states (20 atoms, 192 k-points, 1,078-point k-mesh for the density of states): 45 s on 16 vCPUs (AMD EPYC)."]}}